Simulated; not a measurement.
{"formula": "LaB3O6", "space_group": "C2/c", "property": "point defect", "of": {"defect": "Be on B's site", "site": ["B", "4e", 0, 0.7784, 0.25]}, "method": {"name": "r²SCAN supercell at one k-point, searched from several starting structures in PBEsol, corrected for its size, and set against HSE06's band edges", "program": "VASP 6.6.1, with our DFT code for the band edges and the permittivity, and pydefect 0.10.1 for the correction", "known_error": "Twenty-four acceptors' levels were 0.26 eV from measured ones on average, and mostly too deep, and localised holes were up to 0.8 eV too deep; formation energies were 0.5 eV off for Schottky and Frenkel pairs, nearly all in halides, and a like calculation of neutral oxygen vacancies was 0.8 eV off."}, "notes": ["Charges from +1 to −1 were calculated, in a supercell of 80 atoms whose images lie 9.9 Å apart. There, at one mean-value k-point, away from Γ, VASP relaxed nine defect structures with PBEsol, and then, with r²SCAN, the best at each charge that the defect held. A relaxation stops, often at its first step in the second functional, once it is predicted to gain under 4 meV more in the first or 8 meV in the second, and that gain is counted. One that runs out of steps may have up to 50 meV left. The size correction (after Kumagai and Oba) uses a static permittivity of 8.1 to 9.5 by axis. Of two sites it is on the one that is lowest at a charge of −1, by 0.73 eV in PBEsol. Its other charges were started only there, and on another site its levels may differ.", "The remaining notes are on the crystal's structure and ground state.", "The gap in r²SCAN is typically 20 to 30% too narrow, by our tests."], "caution": "Some of these results are doubtful; see the notes after them.", "structure": {"cell": {"a": 9.943, "b": 8.177, "c": 6.515, "beta": 127.09}, "sites": [["La", "4e", 0, 0.1994, 0.25], ["B", "4e", 0, 0.7784, 0.25], ["B", "8f", 0.2264, 0.4304, 0.08], ["O", "8f", 0.1029, 0.3123, 0.9893], ["O", "8f", 0.1062, 0.1142, 0.7163], ["O", "8f", 0.2012, 0.4162, 0.4957]], "relaxed_in": "r²SCAN", "starting_structure": "a measured one from the Crystallography Open Database"}, "values": {"host_band_gap_eV": 7.39, "stable_charges": [0, -1], "further_charges_may_be_stable": true, "transition_levels": [{"charges": "0/-1", "above_valence_band_eV": 1.3, "below_conduction_band_eV": 6.09, "kind": "hole localised at the defect"}], "formation_energy_with_fermi_level_at_valence_band_top_eV": {"0": 1.35, "-1": 2.65}, "formation_energy_with_fermi_level_in_mid_gap_eV": -1.04, "growth_for_these_energies": {"favours_the_defect": "most", "chemical_potentials_from_elements_at_0_K_eV": {"Be": -4.86, "B": -4.92}, "in_equilibrium_with": ["the phases into which the crystal would decompose, in its place", "O₂ gas at 1000 K and 1 bar", "solid LaBO₃ from the Materials Project", "solid La₄B₁₄O₂₇ from the Materials Project", "solid BeO from the Materials Project"]}, "unpaired_electrons": {"0": 1, "-1": 0}, "capture_of_a_carrier": {"charge_before": 0, "captures": "electron", "zero_phonon_line_eV": 6.09, "relaxation_energy_eV": 1.25, "mean_phonon_energy_meV": 101, "huang_rhys_factor": 12.4, "classical_barrier_to_nonradiative_capture_eV": 4.69, "emission_peak_if_radiative_eV": 4.84, "emission_width_at_300_K_eV": 0.85}}, "ground_state": {"method": "r²SCAN", "program": "our DFT code", "energy_above_hull_meV_per_atom": 7, "magnetic_order": "none"}, "notes_on_the_results": {"notes": ["Aligned by the mean electrostatic potential, HSE06's valence-band top lies 0.85 eV below r²SCAN's, and its conduction-band bottom 1.03 eV above r²SCAN's, whose gap is 5.52 eV with the supercell's settings. Unless it is said below, a deep level stays put while those edges move, so its depth changes by that edge's shift.", "At the level (0/−1) the hole is localised on a single O (one with 1 B, 1 Be and 1 La neighbours). Its energy is taken from the orbital that it empties, in the distorted cell with that orbital filled, since r²SCAN would spread it out, and moves with the valence-band top from r²SCAN to HSE06. It isn't known whether the defect can turn positive, since no starting structure put a second hole into the first one's distortion.", "At a charge of −1, it has 4 O at 1.58 to 1.64 Å, where B had 4 O at 1.45 to 1.49 Å. At a charge of 0 the defect has the localised hole. 68% of its orbital is on one O, with 20% in all on two more O nearby. The first O's bond to B, of 1.35 Å, lengthens by 0.03 Å, its bond to Be, of 1.58 Å, lengthens by 0.09 Å, and its bond to La, of 2.51 Å, lengthens by 0.24 Å.", "These energies put the crystal 7 meV per atom above its competing phases of other formulas, which is within the functional's error, so it is taken as level with them, which narrows the chemical potentials' range or fixes them.", "At a charge of 0 the defect can capture an electron from the conduction-band bottom, which frees 6.09 eV. The atoms then move, by 2.8 amu^½ Å in mass-weighted distance, and give 1.25 eV to phonons, so the emission peaks at 4.84 eV. Of that relaxation, 0.43 eV is the correction for the cell's size, mostly for the ions' polarisation beyond it. The motion and its forces are only those within the cell. By the forces that set off that motion, the phonons' mean energy is 101 meV, and so the Huang–Rhys factor is 12. That makes the band 0.84 eV wide at half its height in the cold, and 0.85 eV at 300 K. The two states' parabolas cross 4.7 eV up, which is the classical barrier to capture without light. Any error in HSE06's gap passes into these energies. Stiff modes rule the phonons' mean energy, so the Huang–Rhys factor is a lower bound. In our tests in GaN, this method's emission peaks were 0.15 to 0.9 eV too low.", "Much of the conduction-band bottom lies on La, whose 4f levels r²SCAN misplaces, so the defect's levels are less sure than usual.", "By this method a hole also traps itself in the perfect crystal, by 0.64 eV, so no more than the rest of its depth binds it to the defect.", "O₂ is taken as no richer than at 1000 K and 1 bar, and all else is at 0 K. With the Fermi level less than 4.74 eV below the conduction-band bottom its energy is below zero, so it would form until it had pushed the Fermi level back.", "Only the nearest neighbours are listed, so longer bonds may be left out. HSE06 often makes so wide a gap too narrow, by a few tenths of an eV or, in the widest, by over 2 eV, so levels may lie further from one edge or both than is given, and one just inside the true gap may be missed. The edges' error also passes into the formation energies of charged states, and of those with a shallow or localised carrier.", "Another form of this crystal is 5 meV per atom lower, so this one may be unstable to a distortion that this supercell can't hold."]}, "run_times": {"this_property": ["Our DFT code, r²SCAN single point (20 atoms, 48 k-points): 12 s on 4 vCPUs (AMD EPYC).", "Our DFT code, HSE06 single point with band energies (20 atoms, 3×3×3 k-mesh, bands at 2 k-points): 50 s on 16 vCPUs (AMD EPYC).", "Our DFT code, r²SCAN single point with band energies (20 atoms, 100 k-points, bands at 4 k-points): 13 s on 4 vCPUs (AMD EPYC).", "Our DFT code, r²SCAN DFPT Γ-point phonons, permittivity and Born charges with their ground state (20 atoms, 48 k-points, further k-points of its own for the field's response): 25 s on 16 vCPUs (AMD EPYC).", "pydefect, finite-size charge corrections, 16 runs: 2 to 4 s each on 4 vCPUs (AMD EPYC), summing to 44 s.", "Its runs, timed or not, include those on the perfect crystal, and any on an element, but not those behind its hull of competing phases."]}}